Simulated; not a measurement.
{"step": "CH3N(C)CH2CNCH* → CH3N(C)CH2CNC* + H*", "face": "Co(0001)", "about": "Part of a network of reactions for the thermal atomic layer deposition of Co on itself. The slab was cut from the crystal at rev-vdW-DF2's lattice (a = 2.478, c = 4.003 Å), and is 6.0 Å thick, with its lowest 50% of atoms held. It's a magnet in rev-vdW-DF2, with up to 1.7 μB on an atom, and the learned potentials that proposed its structures take no spin. In rev-vdW-DF2's tests of this slab with Cl, CO and an adatom, a finer k-mesh than the energies' moved an energy of adsorption by up to 0.02 eV (1.2%), a wider cell (where the site was the same) by 0.01 eV (0.7%), and more held layers by 0.02 eV (0.9%), where the percentages are of those energies' mean size. r²SCAN+rVV10 makes the clean slab a stronger magnet than rev-vdW-DF2 does (1.80 μB an atom against 1.67), and can stand apart on it: counted from CH₄ and H₂, it puts a C atom 0.67 eV higher, against at most 0.13 on the pure metals without spin.", "method": "Plane-wave PAW DFT in our DFT code. rev-vdW-DF2 made the structures and vibrations, from starts that learned potentials proposed, and r²SCAN+rVV10, optB88-vdW and RPBE are single points on those structures. optB88-vdW is close kin to rev-vdW-DF2, so their agreement shows little, and RPBE has no dispersion, so it binds large fragments too weakly. A star marks what is adsorbed. Each fragment is alone in its cell on a clean face, where a film that grows is crowded and rough. Energies are electronic, with no zero-point energy unless they say so. The slab is Co64, with its lowest 32 atoms held, in a cell of 0.85 nm² by 22.5 Å, with a dipole correction. Its k-mesh is 2×2 shifted for structures and 3×3 shifted for energies, which are extrapolated from a Gaussian smearing of 0.2 eV. Each energy had a search for lower electronic states. rev-vdW-DF2's also tested for a magnet, and the other methods have spin only where it found one. Wavenumbers are with the slab held still, so by the reduced mass the stretch of a bond to one of its atoms is too low, by up to about half where that atom is much the lighter. Reactants and products are each at their lowest found, and apart, from runs that aren't among those timed here. Atoms count as bonded within 1.22 times the sum of their covalent radii plus 0.1 Å, and hollows of different stacking aren't told apart.", "search": "The learned potential PET-MAD began 18 scans and 40 guesses with the bonds half made, and refined the lowest, which it also tried at 24 other places. Another learned potential climbed from 32 copies of the lowest tops. DFT tried 4 of the lowest paths, and a lower one may exist. Moves between sites and conformers are taken to be faster than the step. One calculator jumped between all these structures, which is the likely cause of any warning on its trajectory's energy.", "known_errors": ["Against 15 barriers of small molecules on Ru, Rh, Ir and NiAl, derived from measurements (three are those of functionals that match molecular beams, one of them RPBE), the mean absolute error was 0.41 eV (46% of the mean size) in rev-vdW-DF2, 0.50 (55%) in r²SCAN+rVV10, 0.35 (39%) in optB88-vdW and 0.16 (18%) in RPBE. On average rev-vdW-DF2 put the 7 from the gas 0.56 eV (77%) too low, the 5 splittings on the surface 0.29 eV (31%) too low and the 3 recombinations 0.28 eV (22%) too high. In rev-vdW-DF2, 29 differences between them of over 0.2 eV (0.87 on average) were 58% off, and 86% had the right sign. So rev-vdW-DF2 missed our pass mark (0.2 eV and 25%, with differences under 50% off and 85% right in sign). RPBE met it. Trends between faces are barely tested. No measured case had a halogen, a precursor or a large ligand, or was on Mo or a silicide.", "A random 162 steps were searched again on PET-MAD alone, about three times as hard and from another seed. In rev-vdW-DF2 its top was over 0.1 eV lower (about 14% of a typical barrier) in 24, and that much higher in 11. Only 10 of the lower ones were converged saddles that lead to the products, and those were at most 0.5 eV lower.", "As a test of the program alone, VASP made r²SCAN+rVV10 single points on the same structures for 1099 steps of smaller fragments without spin. Its barriers differed from our DFT code's by a mean 0.004 eV (0.6% of their mean size), and by at most 0.03."], "outcome": "The top is a saddle that was converged on DFT's forces, with a negative curvature along its mode. DFT relaxations from its two sides gave the structures before and after it. Those could stop at 0.05 eV/Å, so either may be a shelf and no true minimum.", "top_above_the_reactants_eV": {"rev-vdW-DF2": 0.27, "r²SCAN+rVV10": 0.48, "optB88-vdW": 0.29, "RPBE": 0.29, "range": "0.21 eV, 63% of their mean size (0.21 eV without RPBE)"}, "reaction_energy_eV": {"rev-vdW-DF2": -0.26, "r²SCAN+rVV10": -0.15, "optB88-vdW": -0.25, "RPBE": -0.24, "range": "0.11 eV, 49% of their mean size (0.11 eV without RPBE)", "signs": "agree"}, "rates": {"about": "By transition-state theory, at kT/h over the highest in free energy of the top and the two sides, with no tunnelling, diffusion or count of equivalent paths. Where two fragments meet, a constant is per site, and is to be multiplied by both coverages. The adsorbate's atoms vibrate harmonically on a rigid slab, with imaginary modes and those under 50 cm⁻¹ raised to that, which understates the entropy of what is loosely bound.", "°C": [200, 300, 400], "forward": {"rev-vdW-DF2_zero_point_change_to_the_top_eV": -0.11, "rev-vdW-DF2_prefactor_over_the_top_at_300_°C_per_s": "1.2e+13", "log10_rate_constant_per_s": {"rev-vdW-DF2": [11.3, 11.7, 12.0], "r²SCAN+rVV10": [9.1, 9.9, 10.4], "optB88-vdW": [11.2, 11.6, 11.8], "RPBE": [11.2, 11.6, 11.9], "range": [2.2, 1.8, 1.6], "range_without_RPBE": [2.2, 1.8, 1.6]}}, "backward": {"rev-vdW-DF2_zero_point_change_to_the_top_eV": -0.03, "rev-vdW-DF2_prefactor_over_the_top_at_300_°C_per_s": "1.4e+13", "log10_rate_constant_per_s": {"rev-vdW-DF2": [7.8, 8.8, 9.5], "r²SCAN+rVV10": [6.7, 7.9, 8.7], "optB88-vdW": [7.7, 8.7, 9.4], "RPBE": [7.7, 8.7, 9.4], "range": [1.1, 0.9, 0.8], "range_without_RPBE": [1.1, 0.9, 0.8]}}}, "in_rev-vdW-DF2": {"apart": {"CH3N(C)CH2CNCH*": "C to 3 Co (×2); C to 2 Co; N to 1 Co", "CH3N(C)CH2CNC*": "C to 3 Co (×2); C to 2 Co", "H*": "H to 3 Co"}, "along_the_path": {"before": {"eV_against_the_top_on_the_structures_mesh": -0.27, "parting_C12–H13_Å": 1.14, "bonded": "C to 3 Co (×2); C to 2 Co; N to 1 Co"}, "top": {"eV_against_the_top_on_the_structures_mesh": 0.0, "parting_C12–H13_Å": 1.6, "bonded": "C to 3 Co (×2); C to 1 Co; H to 1 Co"}, "after": {"eV_against_the_top_on_the_structures_mesh": -0.56, "parting_C12–H13_Å": 2.84, "bonded": "C to 3 Co (×2); C to 1 Co; H to 3 Co"}}, "at_the_top": {"bonds_to_the_slab_Å": {"C1–Co(s)": [1.84, 1.85, 1.94], "C10–Co(s)": [1.89], "C12–Co(s)": [1.78, 1.91, 1.96], "H13–Co(s)": [1.52]}, "own_bonds_Å": {"C1–N2": 1.35, "N2–C3": 1.45, "N2–C7": 1.46, "C7–C10": 1.52, "C10–N11": 1.35, "N11–C12": 1.35}, "bader_charge_e": -1.04, "bader_charges_e": {"C1": 0.03, "N2": -1.11, "C3": 0.35, "C7": 0.34, "C10": 0.29, "N11": -1.09, "C12": 0.03}, "work_function_eV": {"clean": 5.21, "with_it": 4.09}, "d_band_centre_of_the_bonded_atoms_when_clean_eV": -1.39, "moment_of_the_cell_μB": {"clean": 106.89, "with_it": 102.06}, "largest_move_of_a_slab_atom_Å": 0.22, "wavenumbers_cm-1": "697i 60 78 118 162 196 213 268 319 339 343 355 396 430 462 567 611 672 880 920 1006 1078 1086 1148 1180 1213 1221 1289 1366 1392 1422 1423 1479 1870 2868 2917 2932 2974 3032", "structure_Å": "C1 0.00 0.00 1.26; N2 0.22 0.23 2.57; C3 -0.72 0.88 3.47; H4 -0.38 1.89 3.74; H5 -1.69 0.96 2.96; H6 -0.84 0.28 4.39; C7 1.58 -0.05 3.00; H8 2.11 0.90 3.24; H9 1.58 -0.67 3.92; C10 2.25 -0.78 1.86; N11 3.35 -1.49 2.21; C12 3.84 -2.22 1.19; H13 5.24 -2.86 1.61; Co(s) -1.21 -0.70 0.05; Co(s) 0.07 1.47 0.00; Co(s) 1.33 -0.73 0.22; Co(s) 5.08 -2.87 0.10; Co(s) 3.78 -0.63 0.04; Co(s) 2.52 -2.91 -0.01"}}, "doubts": ["Some of these results are doubtful; see the notes after them."], "notes_on_the_results": {"doubts": ["CH3N(C)CH2CNCH* changes the cell's moment by -3.9 μB in rev-vdW-DF2, but by -1.9 in r²SCAN+rVV10, so their magnetic states may differ.", "CH3N(C)CH2CNC* changes the cell's moment by -4.5 μB in rev-vdW-DF2, but by -2.3 in r²SCAN+rVV10, so their magnetic states may differ.", "The top changes the cell's moment by -4.8 μB in rev-vdW-DF2, but by -2.4 in r²SCAN+rVV10, so their magnetic states may differ."]}, "run_times": ["a search for a fragment's poses with the learned potential PET-MAD (77 atoms): 701 s on 16 vCPUs (AMD EPYC).", "a search for a step's saddles with the learned potential PET-MAD (77 atoms): 934 s on 16 vCPUs (Intel Xeon).", "rev-vdW-DF2 search for a saddle and its ends in our DFT code, with the learned potential PET-MAD choosing the steps, 2 runs (77 atoms): 868 to 2,944 s each on 16 vCPUs (Intel Xeon).", "rev-vdW-DF2 relaxation of a slab in our DFT code (64 atoms): 82 s on 16 vCPUs (Intel Xeon).", "rev-vdW-DF2 single point on a slab in our DFT code, with a search for lower electronic states, 3 runs (64 to 77 atoms): 138 to 294 s each on 16 vCPUs (AMD EPYC, Intel Xeon).", "r²SCAN+rVV10 single point on a slab in our DFT code, with a search for lower electronic states, 2 runs (64 to 77 atoms): 241 to 301 s each on 16 vCPUs (AMD EPYC).", "optB88-vdW single point on a slab in our DFT code, with a search for lower electronic states, 2 runs (64 to 77 atoms): 162 to 277 s each on 16 vCPUs (AMD EPYC, Intel Xeon).", "RPBE single point on a slab in our DFT code, with a search for lower electronic states, 2 runs (64 to 77 atoms): 123 to 124 s each on 16 vCPUs (AMD EPYC).", "searches for saddles and their ends with a learned potential, and not DFT (77 atoms): 18 s on one shared H100.", "rev-vdW-DF2 force constants of an adsorbate by finite differences in our DFT code, 3 runs (77 atoms): 824 to 1,353 s each on 16 vCPUs (AMD EPYC, Intel Xeon)."]}